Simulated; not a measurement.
{"subject": "A step of wet etching: the Si–Si bond of Si(OH)F–Si on an edge of a ten-atom cage cut from silicon and capped with H, as on a (100) face, attacked in water by H₂O₂, as an oxidant, with 3 further water molecules", "context": "The cluster is a free molecule that stands for one site of silicon, with no lattice to hold it. The etchant is met in peroxide baths. Clusters and etchants are crossed systematically, so this needn't be a workable etch, and one step's rate isn't a film's etch rate.", "cluster_smiles": "O[Si:1]1(F)[SiH]2[SiH2][SiH]3[SiH2][SiH]([SiH2]2)[SiH2][SiH:2]1[SiH2]3", "etchant_smiles": "[OH:3][OH:4]", "numbered_atoms": "1 is the centre, 2 leaves it, and 3 or an atom like it attacks, and parts from 4. Protons on N, O, S and halogens are free to move, so the names are of the starting forms.", "total_charge": 0, "method": {"search": "A learned potential (OrbMol-v2), with a correction for the solvent that we fitted to DFT, searched at random for the complexes, intermediates and saddles, with protons passing directly or by way of the other molecules. It kept only paths on which the named etchant breaks the named bond, though a water may bind the centre too, and which leave the cluster's other bonds whole. So an attack by another of the molecules, on another bond or on a capping group may be faster. Most of that search ran on a quicker network that we taught to copy the potential, which then refined the lowest. All structures are closed shells, so no path by way of radicals, or of the solid's own electrons and holes, was searched.", "structures_and_vibrations": "B3LYP-D4 in PySCF, in a C-PCM continuum of water with SMD's radii (but at least 2 Å for metals), then converged the lowest candidates, followed each saddle downhill to both its ends by relaxations in short steps, and gave the vibrations, by differences of its forces. Its basis is def2-SVP on H to F, and def2-TZVP on heavier atoms without the main groups' f functions, with diffuse functions on N, chalcogens and halogens. Every structure, vibration and energy here is from DFT or beyond. ", "energies": "Final energies are single points by PySCF, in the def2-TZVPD basis with density fitting, in SMD's continuum of water at 25 °C, with SMD18's radii for Br and I and at least 2 Å for each metal. Elements past Kr have def2's scalar-relativistic core potentials, and there is no other relativity, no spin–orbit coupling and no counterpoise correction. The second continuum is C-PCM, with 1.2 times the van der Waals radii (1.32 Å for H, and at least 2.4 Å for metals) and no surface tensions. The values in a vacuum are on the same structures. There most ions with two or more negative charges don't bind their last electrons, which only the basis holds in. CCSD(T) is a composite estimate of its basis limit in a vacuum, with ωB97M-V's solvation energy added: Hartree–Fock in quadruple zeta, MP2's correlation extrapolated from triple and quadruple zeta (both by PySCF), and Psi4's DLPNO-CCSD(T) less its local MP2 in triple zeta, with its normal cut-offs, but for a tight one on pairs and looser ones on triples. The bases are jun-cc-pV(n+d)Z for H, B to F and Al to Cl, cc-pwCVnZ for the d block, and aug-cc-pwCVnZ less its highest diffuse shell for the heavier p block, with core potentials from Cu on. The d block's outer cores and the heavier p block's d shells are correlated, and other cores are frozen. On 14 small reactions of ours, the local approximation was 0.014 eV (0.6% of their mean size) from canonical CCSD(T) on average, and at most 0.04 eV (3%), and bound every complex a little too weakly.", "charges_and_bond_orders": "Charges, Wiberg's bond orders (both in intrinsic atomic orbitals) and frontier levels are ωB97M-V's in SMD. Atoms are numbered by their lines in that point's own structure, and angles are in degrees.", "free_energies": "A free energy adds to each method's energy the zero-point and thermal terms of a rigid rotor and harmonic oscillator, with Grimme's free-rotor entropy for soft modes, at 1 mol/L. Each state is the lowest arrangement that was found for it, with no symmetry number or entropy of conformers, so values are for one bond. Changes of conformer and of hydrogen bonds, the moves of protons away from an intermediate's centre or within the reactants' and products' complexes, and a metal's uptake of water are all taken to be fast.", "barriers_and_rates": "The barrier is the largest rise in free energy along the path, from the separate reactants, their complex, or any intermediate that is reached before that rise's top. B3LYP-D4, with estimated thermal terms, judges which minima off the path are so reached. But where such a minimum seemed deep enough to raise the barrier, and its way in lay within about 30 kJ/mol of that top, ωB97M-V at 25 °C settles it for all methods. Every method's barrier is along the path that is lowest by ωB97M-V, which needn't be its own lowest. Rates are Eyring's, with no tunnelling or recrossing. The continuum is that of pure water at 25 °C at every temperature, which is a rough stand-in for a hot or concentrated bath, and its own entropy is counted in the energy. Bringing molecules together costs a gas's entropy here, so a barrier from the separate reactants probably grows too fast with temperature, by roughly 15 kJ/mol in 100 K, and these rates give no reliable activation energy."}, "known_errors": "These calculations missed their check against measurements, in every method. On 31 measured rates of molecules in water, ωB97M-V's barriers are 13 kJ/mol (17%) off on average, which is over a hundredfold in rate. It orders 49 of 53 clearly different pairs of molecules' rates rightly, but its differences are about as far off as the measured ones are large. Against 19 etch rates of Si, Ge and their compounds, each taken as one site's barrier, it's 27 kJ/mol (30%) off, and orders only 16 of 21 clear pairs rightly, so it doesn't predict selectivities. Its 22 activation energies are 30 kJ/mol (51%) too low on average. No molecule tested an oxidation, fluoride's attack on Si, or any bond of Si or Ge but Si–O, and nothing tested HfO₂, ZrO₂, a low-k film or any III–V compound but AlN. For Si–Si and Si–H bonds, ωB97M-V's barriers are 4 kJ/mol (5%) off on average against five etch rates of silicon, in baths with no oxidant. In our oxidations by peroxides, ωB97M-V is on average 14 kJ/mol (about 12% of the barrier) above CCSD(T) at 100 highest saddles whose O–O is over 1.7 Å, by up to 49, but on average level with it at 292 shorter ones. So a barrier with a long O–O is probably too high, and its choice between two mechanisms with unlike O–O lengths is unreliable. The products' complex is the lowest oxidised form that was found, which may lie further steps beyond the last saddle. In our own tests, three new searches in place of the one, with an earlier and less thorough way of following them up, moved 102 barriers by 4 kJ/mol (6%) on average, 13 of them by over 10, and by at most 26. Converging and vibrating the structures again in a triple-zeta basis on every atom moved 21 smaller cases' barriers by 1.2 kJ/mol (1.4%) on average, and by at most 4. The forces leave out the grid's response. Adding it, on a finer grid, moved 34 structures' free energies by 0.3 kJ/mol on average (0.4% of a typical barrier), and by at most 3.", "separate_reactants": {"about": "The zero of every level is the cluster alone at 1 mol/L, and the etchant together with its waters at 1 mol/L, each in the continuum.", "cluster": {"centre": "Si2", "centre's_charge": 1.17, "centre's_neighbours": [{"atoms": "Si2–Si11", "group": "SiH(Si)(Si), which leaves", "length_ang": 2.345, "bond_order": 0.93, "charge": -0.03}, {"atoms": "Si2–O1", "group": "OH", "length_ang": 1.651, "bond_order": 0.8, "charge": -0.89, "hydrogen_bonds_accepted": 0, "angle_from_the_leaving_atom": 107}, {"atoms": "Si2–F3", "group": "F", "length_ang": 1.641, "bond_order": 0.6, "charge": -0.59, "hydrogen_bonds_accepted": 0, "angle_from_the_leaving_atom": 108}, {"atoms": "Si2–Si4", "group": "SiH(Si)(Si)", "length_ang": 2.351, "bond_order": 0.92, "charge": -0.05, "angle_from_the_leaving_atom": 113}], "highest_filled_eV": -9.118, "lowest_empty_eV": 0.292}, "etchant_with_its_waters": {"molecules": "H₂O₂ + 3 H₂O", "highest_filled_eV": -10.452}}, "mechanism": "oxidation in several steps", "lowest_path_found": [{"point": "the reactants' complex", "molecules": "Si₁₀H₁₅OF + H₂O₂ + 3 H₂O", "free_energy_at_25_C_kJ_per_mol": {"ωB97M-V": 23.6, "PBE0-D3(BJ)": 17.3, "r²SCAN-D4": 16.3, "LC-ωPBE-D3(BJ)": 23.7, "ωB97M-V in C-PCM": 28.8}, "energy_without_thermal_terms_by_ωB97M-V_kJ_per_mol": -37.4, "centre": "Si2", "centre's_charge": 1.16, "centre's_neighbours": [{"atoms": "Si2–Si11", "group": "SiH(Si)(Si), which leaves", "length_ang": 2.348, "bond_order": 0.93, "charge": -0.03}, {"atoms": "Si2–O1", "group": "OH", "length_ang": 1.647, "bond_order": 0.78, "charge": -0.87, "hydrogen_bonds_accepted": 2, "angle_from_the_leaving_atom": 109}, {"atoms": "Si2–F3", "group": "F", "length_ang": 1.64, "bond_order": 0.6, "charge": -0.59, "hydrogen_bonds_accepted": 0, "angle_from_the_leaving_atom": 108}, {"atoms": "Si2–Si4", "group": "SiH(Si)(Si)", "length_ang": 2.351, "bond_order": 0.92, "charge": -0.04, "angle_from_the_leaving_atom": 113}]}, {"point": "saddle 1", "what": "Between the two ends of its descents, Si2–O13 forms and H39 moves from O13 to O17.", "unstable_mode_per_cm": "489i", "that_mode_mostly_changes": ["O17–H39", "O13–H39"], "free_energy_at_25_C_kJ_per_mol": {"ωB97M-V": 42.4, "PBE0-D3(BJ)": 45.2, "r²SCAN-D4": 34.0, "LC-ωPBE-D3(BJ)": 43.3, "ωB97M-V in C-PCM": 45.7}, "energy_without_thermal_terms_by_ωB97M-V_kJ_per_mol": -17.2, "note": "By ωB97M-V, with the thermal terms, it lies under a neighbouring minimum, and so is no barrier from that side.", "centre": "Si2", "centre's_charge": 1.15, "centre's_neighbours": [{"atoms": "Si2–Si11", "group": "SiH(Si)(Si), which leaves", "length_ang": 2.363, "bond_order": 0.89, "charge": -0.03}, {"atoms": "Si2–O1", "group": "OH", "length_ang": 1.699, "bond_order": 0.69, "charge": -0.85, "hydrogen_bonds_accepted": 1, "angle_from_the_leaving_atom": 126}, {"atoms": "Si2–F3", "group": "F", "length_ang": 1.72, "bond_order": 0.48, "charge": -0.64, "hydrogen_bonds_accepted": 0, "angle_from_the_leaving_atom": 94}, {"atoms": "Si2–Si4", "group": "SiH(Si)(Si)", "length_ang": 2.354, "bond_order": 0.9, "charge": -0.02, "angle_from_the_leaving_atom": 113}, {"atoms": "Si2–O13", "group": "OH(O)", "length_ang": 1.999, "bond_order": 0.36, "charge": -0.43, "hydrogen_bonds_accepted": 0, "angle_from_the_leaving_atom": 86}], "other_changing_bonds": [{"atoms": "O13–H39", "length_ang": 1.192, "bond_order": 0.43}, {"atoms": "O17–H39", "length_ang": 1.228, "bond_order": 0.41}]}, {"point": "intermediate 1", "what": "an adduct", "molecules": "Si₁₀H₁₆O₃F⁻ + H₃O⁺ + 2 H₂O", "free_energy_at_25_C_kJ_per_mol": {"ωB97M-V": 44.9, "PBE0-D3(BJ)": 47.8, "r²SCAN-D4": 35.6, "LC-ωPBE-D3(BJ)": 48.1, "ωB97M-V in C-PCM": 53.0}, "energy_without_thermal_terms_by_ωB97M-V_kJ_per_mol": -21.7, "centre": "Si2", "centre's_charge": 1.17, "centre's_neighbours": [{"atoms": "Si2–Si11", "group": "SiH(Si)(Si), which leaves", "length_ang": 2.372, "bond_order": 0.87, "charge": -0.04}, {"atoms": "Si2–O1", "group": "OH", "length_ang": 1.71, "bond_order": 0.68, "charge": -0.85, "hydrogen_bonds_accepted": 1, "angle_from_the_leaving_atom": 127}, {"atoms": "Si2–F3", "group": "F", "length_ang": 1.745, "bond_order": 0.46, "charge": -0.65, "hydrogen_bonds_accepted": 0, "angle_from_the_leaving_atom": 92}, {"atoms": "Si2–Si4", "group": "SiH(Si)(Si)", "length_ang": 2.358, "bond_order": 0.89, "charge": -0.03, "angle_from_the_leaving_atom": 113}, {"atoms": "Si2–O13", "group": "O(O)", "length_ang": 1.863, "bond_order": 0.46, "charge": -0.51, "hydrogen_bonds_accepted": 1, "angle_from_the_leaving_atom": 86}]}, {"point": "saddle 2", "what": "Between the two ends of its descents, Si11–O13 forms, Si2–Si11 breaks, O13–O14 breaks and H39 moves from O17 to O14.", "unstable_mode_per_cm": "242i", "that_mode_mostly_changes": ["O13–O14", "Si11–O13"], "free_energy_at_25_C_kJ_per_mol": {"ωB97M-V": 69.1, "PBE0-D3(BJ)": 60.3, "r²SCAN-D4": 30.4, "LC-ωPBE-D3(BJ)": 87.8, "ωB97M-V in C-PCM": 76.9}, "energy_without_thermal_terms_by_ωB97M-V_kJ_per_mol": 4.5, "centre": "Si2", "centre's_charge": 1.26, "centre's_neighbours": [{"atoms": "Si2–Si11", "group": "SiH(Si)(Si), which leaves", "length_ang": 2.478, "bond_order": 0.68, "charge": -0.05}, {"atoms": "Si2–O1", "group": "OH", "length_ang": 1.692, "bond_order": 0.68, "charge": -0.87, "hydrogen_bonds_accepted": 1, "angle_from_the_leaving_atom": 91}, {"atoms": "Si2–F3", "group": "F", "length_ang": 1.751, "bond_order": 0.44, "charge": -0.61, "hydrogen_bonds_accepted": 1, "angle_from_the_leaving_atom": 165}, {"atoms": "Si2–Si4", "group": "SiH(Si)(Si)", "length_ang": 2.368, "bond_order": 0.86, "charge": -0.05, "angle_from_the_leaving_atom": 101}, {"atoms": "Si2–O13", "group": "O(O)", "length_ang": 1.717, "bond_order": 0.67, "charge": -0.55, "hydrogen_bonds_accepted": 0, "angle_from_the_leaving_atom": 74}], "other_changing_bonds": [{"atoms": "Si11–O13", "length_ang": 2.587, "bond_order": 0.11}, {"atoms": "O13–O14", "length_ang": 1.568, "bond_order": 0.86}, {"atoms": "O17–H39", "length_ang": 1.021, "bond_order": 0.67}]}, {"point": "the products' complex", "molecules": "Si₁₀H₁₅O₂F + 4 H₂O", "free_energy_at_25_C_kJ_per_mol": {"ωB97M-V": -505.8, "PBE0-D3(BJ)": -487.6, "r²SCAN-D4": -501.6, "LC-ωPBE-D3(BJ)": -497.5, "ωB97M-V in C-PCM": -507.1}, "energy_without_thermal_terms_by_ωB97M-V_kJ_per_mol": -565.7, "centre": "Si2", "centre's_charge": 1.61, "centre's_neighbours": [{"atoms": "Si2–Si11", "group": "SiH(O)(Si)(Si), which leaves", "length_ang": 3.216, "bond_order": 0, "charge": 0.7}, {"atoms": "Si2–O1", "group": "OH", "length_ang": 1.628, "bond_order": 0.79, "charge": -0.91, "hydrogen_bonds_accepted": 1}, {"atoms": "Si2–F3", "group": "F", "length_ang": 1.627, "bond_order": 0.61, "charge": -0.59, "hydrogen_bonds_accepted": 0}, {"atoms": "Si2–Si4", "group": "SiH(Si)(Si)", "length_ang": 2.331, "bond_order": 0.89, "charge": -0.08}, {"atoms": "Si2–O13", "group": "O(Si)", "length_ang": 1.618, "bond_order": 0.75, "charge": -1.0, "hydrogen_bonds_accepted": 0}]}], "barrier": {"at_25_C_kJ_per_mol": {"ωB97M-V": 69.1, "PBE0-D3(BJ)": 60.3, "r²SCAN-D4": 35.6, "LC-ωPBE-D3(BJ)": 87.8, "ωB97M-V in C-PCM": 76.9}, "range_over_the_methods_kJ_per_mol": 52.2, "that_range_as_percent_of_ωB97M-V's_barrier": 76, "by_ωB97M-V_it_runs": "from the separate reactants to saddle 2", "its_parts_by_ωB97M-V_kJ_per_mol": {"energy_in_a_vacuum": -24.0, "the_continuum": 28.5, "zero_point_energy": 4.6, "thermal_enthalpy": -3.8, "minus_T_times_entropy": 63.9}, "the_same_rise_by_the_structures'_B3LYP-D4_kJ_per_mol": 68.3}, "rates": [{"celsius": 25, "barrier_by_ωB97M-V_kJ_per_mol": 69.1, "log10_of_the_rate_per_second_with_1_mol_per_L_of_etchant": {"ωB97M-V": 0.7, "PBE0-D3(BJ)": 2.2, "r²SCAN-D4": 6.6, "LC-ωPBE-D3(BJ)": -2.6, "ωB97M-V in C-PCM": -0.7}, "log10_of_the_dilute_rate_constant_from_the_separate_reactants_by_ωB97M-V_L_per_mol_s": 0.7}, {"celsius": 80, "barrier_by_ωB97M-V_kJ_per_mol": 81.3, "log10_of_the_rate_per_second_with_1_mol_per_L_of_etchant": {"ωB97M-V": 0.8, "PBE0-D3(BJ)": 2.1, "r²SCAN-D4": 5.9, "LC-ωPBE-D3(BJ)": -1.9, "ωB97M-V in C-PCM": -0.3}}], "net_reaction": {"about": "That bond's reaction with the neutral reagent, between separate molecules in the continuum with no explicit water, each at 1 mol/L but for water, which is pure. The path's own products may differ from these, as by taking up water. Against eight measured equilibria, ωB97M-V's net reactions are 28 kJ/mol (109%) too favourable for the four in which HF replaces a borate's OH, and 6 (47%) off on average for the rest.", "smiles": "OO + O[Si]1(F)[SiH]2[SiH2][SiH]3[SiH2][SiH]([SiH2]2)[SiH2][SiH]1[SiH2]3 >> O + O[Si]1(F)O[SiH]2[SiH2][SiH]3[SiH2][SiH]([SiH2]2)[SiH2][SiH]1[SiH2]3", "free_energy_at_25_C_kJ_per_mol": {"ωB97M-V": -516.9, "PBE0-D3(BJ)": -491.8, "r²SCAN-D4": -508.2, "LC-ωPBE-D3(BJ)": -505.8, "CCSD(T)": -524.1, "ωB97M-V in C-PCM": -519.0}, "energy_without_thermal_terms_by_ωB97M-V_kJ_per_mol": -532.4}, "starts_in_the_search": 8910, "series": ["A bond on an edge of a ten-atom cage cut from silicon and capped with H, as on a (100) face, in which what changes is the centre's groups", "Si(OH)F–Si on an edge of a ten-atom cage cut from silicon and capped with H, as on a (100) face with each etchant"], "structures_ang": {"the separate cluster": ["O 1.305 3.374 -0.833", "Si 0.378 2.084 -1.282", "F -0.307 2.451 -2.728", "Si 1.627 0.115 -1.586", "Si 2.592 -0.420 0.487", "Si 0.909 -0.690 2.102", "Si -0.546 -2.404 1.425", "Si -1.532 -1.852 -0.633", "Si 0.149 -1.584 -2.251", "Si -2.754 0.138 -0.391", "Si -1.330 1.868 0.309", "Si -0.308 1.303 2.346", "H 2.168 3.522 -1.252", "H 2.679 0.344 -2.618", "H 3.526 0.664 0.897", "H 3.372 -1.682 0.364", "H 1.534 -1.048 3.409", "H 0.208 -3.681 1.294", "H -1.606 -2.597 2.453", "H -2.453 -2.946 -1.059", "H -0.456 -1.234 -3.565", "H 0.896 -2.862 -2.410", "H -3.392 0.508 -1.685", "H -3.831 -0.058 0.618", "H -2.070 3.157 0.424", "H -1.351 1.124 3.393", "H 0.595 2.406 2.774"], "the reactants' complex": ["O -1.886 0.322 -0.199", "Si -0.508 0.981 -0.816", "F -0.983 2.184 -1.824", "Si 0.819 1.912 0.887", "Si 2.761 2.815 -0.073", "Si 3.913 1.144 -1.254", "Si 4.472 -0.592 0.225", "Si 2.522 -1.520 1.146", "Si 1.362 0.143 2.331", "Si 1.194 -2.370 -0.594", "Si 0.615 -0.646 -2.082", "Si 2.565 0.300 -2.982", "O -5.725 -0.843 0.797", "O -4.623 -1.302 1.606", "O -2.987 -2.240 -0.297", "O -4.551 0.882 -0.916", "O -2.804 0.688 2.195", "H -2.171 0.512 0.757", "H 0.039 2.959 1.607", "H 3.637 3.366 0.997", "H 2.393 3.930 -0.989", "H 5.156 1.725 -1.840", "H 5.341 -0.062 1.312", "H 5.233 -1.646 -0.501", "H 2.883 -2.629 2.076", "H 2.212 0.643 3.447", "H 0.111 -0.415 2.917", "H -0.036 -2.998 -0.039", "H 1.957 -3.418 -1.326", "H -0.281 -1.158 -3.158", "H 2.206 1.393 -3.928", "H 3.318 -0.737 -3.739", "H -5.308 -0.153 0.205", "H -4.043 -1.786 0.950", "H -2.325 -2.899 -0.036", "H -2.490 -1.395 -0.363", "H -4.691 1.817 -0.699", "H -3.589 0.737 -0.789", "H -3.516 0.007 2.119", "H -2.193 0.349 2.869"], "saddle 1": ["O 2.897 0.841 0.841", "Si 1.370 0.097 0.855", "F 1.991 -1.318 1.610", "Si -0.158 0.605 2.572", "Si -2.063 1.680 1.727", "Si -3.029 0.381 0.026", "Si -3.663 -1.691 0.930", "Si -1.765 -2.793 1.765", "Si -0.845 -1.455 3.464", "Si -0.293 -3.149 -0.032", "Si 0.391 -1.093 -0.937", "Si -1.529 -0.005 -1.739", "O 0.823 1.748 -0.130", "O 1.210 2.953 0.569", "O 4.221 1.645 -1.444", "O 1.146 0.711 -4.406", "O 1.781 2.238 -2.293", "H 3.547 0.410 1.418", "H 0.459 1.427 3.655", "H -3.076 1.840 2.810", "H -1.748 3.041 1.216", "H -4.240 1.076 -0.504", "H -4.654 -1.486 2.024", "H -4.317 -2.522 -0.120", "H -2.175 -4.113 2.331", "H -1.896 -1.263 4.506", "H 0.293 -2.162 4.114", "H 0.881 -3.953 0.406", "H -1.017 -3.949 -1.062", "H 1.353 -1.328 -2.055", "H -1.198 1.281 -2.409", "H -2.207 -0.867 -2.749", "H 2.749 2.040 -2.129", "H 2.135 2.746 0.818", "H 3.829 1.300 -0.606", "H 4.630 0.875 -1.869", "H 1.188 -0.233 -4.184", "H 0.238 0.848 -4.719", "H 1.249 1.946 -1.226", "H 1.493 1.650 -3.046"], "intermediate 1": ["O 2.911 0.866 0.857", "Si 1.347 0.175 0.833", "F 1.974 -1.274 1.576", "Si -0.161 0.605 2.594", "Si -2.084 1.664 1.767", "Si -3.046 0.381 0.049", "Si -3.668 -1.696 0.948", "Si -1.764 -2.797 1.772", "Si -0.835 -1.466 3.471", "Si -0.298 -3.136 -0.033", "Si 0.366 -1.072 -0.930", "Si -1.563 -0.005 -1.732", "O 0.823 1.683 -0.127", "O 1.154 2.928 0.558", "O 4.179 1.621 -1.434", "O 1.219 0.737 -4.381", "O 1.877 2.226 -2.363", "H 3.536 0.385 1.420", "H 0.423 1.423 3.700", "H -3.107 1.805 2.844", "H -1.789 3.036 1.270", "H -4.266 1.074 -0.464", "H -4.658 -1.499 2.046", "H -4.325 -2.529 -0.100", "H -2.171 -4.120 2.334", "H -1.876 -1.295 4.527", "H 0.310 -2.179 4.105", "H 0.881 -3.937 0.401", "H -1.021 -3.945 -1.058", "H 1.314 -1.312 -2.062", "H -1.243 1.278 -2.416", "H -2.264 -0.866 -2.730", "H 2.850 1.997 -2.123", "H 2.104 2.800 0.755", "H 3.802 1.297 -0.575", "H 4.591 0.845 -1.845", "H 1.223 -0.204 -4.139", "H 0.314 0.911 -4.686", "H 1.356 1.972 -1.500", "H 1.587 1.623 -3.130"], "saddle 2": ["O -1.487 0.273 1.599", "Si -0.641 -0.663 0.473", "F -1.101 -2.165 1.246", "Si 1.634 -1.130 0.936", "Si 2.821 -1.640 -1.026", "Si 2.979 0.222 -2.442", "Si 4.040 1.973 -1.293", "Si 2.805 2.537 0.622", "Si 2.705 0.657 2.016", "Si 0.610 3.089 0.017", "Si -0.425 1.271 -1.061", "Si 0.810 0.897 -3.017", "O -1.465 -1.096 -0.969", "O -2.248 -2.451 -1.077", "O -3.591 -2.615 2.391", "O -4.011 0.798 0.583", "O -4.410 -1.687 0.139", "H -1.690 -0.163 2.442", "H 1.766 -2.316 1.838", "H 4.188 -2.113 -0.662", "H 2.148 -2.759 -1.746", "H 3.774 -0.133 -3.655", "H 4.159 3.159 -2.188", "H 5.421 1.568 -0.903", "H 3.470 3.668 1.334", "H 4.082 0.242 2.411", "H 1.972 0.997 3.270", "H 0.634 4.294 -0.864", "H -0.142 3.470 1.248", "H -1.761 1.793 -1.487", "H 0.894 2.125 -3.861", "H 0.176 -0.163 -3.854", "H -4.207 -2.101 1.054", "H -1.838 -2.969 -0.354", "H -3.769 -3.552 2.571", "H -2.641 -2.566 2.158", "H -3.121 0.754 1.009", "H -4.609 1.153 1.259", "H -3.624 -1.990 -0.439", "H -4.306 -0.668 0.281"], "the products' complex": ["O 0.184 1.344 2.499", "Si 1.047 1.580 1.139", "F 2.076 2.809 1.419", "Si -0.248 2.079 -0.733", "Si -1.762 0.317 -1.064", "Si -0.706 -1.640 -1.818", "Si 0.459 -1.145 -3.796", "Si 2.138 0.436 -3.355", "Si 1.140 2.422 -2.596", "Si 3.659 -0.464 -1.807", "Si 2.573 -1.084 0.182", "Si 0.805 -2.564 -0.277", "O 1.989 0.283 0.921", "O -0.037 -1.199 3.568", "O -3.916 0.300 2.783", "O -2.427 -1.967 2.492", "O -2.188 2.378 2.776", "H 0.108 -0.299 3.197", "H -1.003 3.329 -0.433", "H -2.749 0.731 -2.100", "H -2.501 0.060 0.200", "H -1.766 -2.650 -2.107", "H -0.483 -0.604 -4.815", "H 1.070 -2.387 -4.347", "H 2.870 0.747 -4.618", "H 2.184 3.427 -2.251", "H 0.314 2.980 -3.702", "H 4.741 0.518 -1.515", "H 4.280 -1.681 -2.403", "H 3.535 -1.708 1.130", "H 0.106 -2.957 0.976", "H 1.394 -3.790 -0.887", "H -0.729 1.771 2.604", "H 0.713 -1.726 3.251", "H -4.385 0.211 3.626", "H -3.397 -0.540 2.683", "H -2.289 -2.148 1.550", "H -1.530 -1.733 2.842", "H -2.423 2.935 2.018", "H -2.845 1.631 2.768"]}, "run_times": ["search by a learned potential (OrbMol-v2) plus a model of solvation (40 atoms): 872 s on 32 vCPUs (AMD EPYC).", "convergence of saddles, with the descents to their ends, by B3LYP-D4 in C-PCM water, in PySCF, 2 runs (40 atoms): 1,970 to 2,553 s each on 32 vCPUs (AMD EPYC, Intel Xeon).", "relaxation of the lowest candidates by B3LYP-D4 in C-PCM water, in PySCF, 4 runs (40 atoms): 162 to 2,566 s each on 32 vCPUs (AMD EPYC).", "vibrations by B3LYP-D4 in C-PCM water, in PySCF, 17 runs (27 to 40 atoms): 934 to 1,625 s each on 32 vCPUs (AMD EPYC, Intel Xeon).", "search by a learned potential (OrbMol-v2) plus a model of solvation, 3 runs (13 to 28 atoms): 46 to 255 s each on 16 vCPUs (AMD EPYC, Intel Xeon).", "relaxation of the lowest candidates by B3LYP-D4 in C-PCM water, in PySCF, 2 runs (27 to 28 atoms): 264 to 697 s each on 16 vCPUs (AMD EPYC).", "relaxation of the lowest candidates by B3LYP-D4 in C-PCM water, in PySCF, 3 runs (3 to 13 atoms): 17 to 130 s each on 4 vCPUs (AMD EPYC).", "vibrations by B3LYP-D4 in C-PCM water, in PySCF, 3 runs (3 to 13 atoms): 7 to 184 s each on 4 vCPUs (AMD EPYC, Intel Xeon).", "search by a learned potential (OrbMol-v2) plus a model of solvation, 2 runs (3 to 4 atoms): 10 to 60 s each on 4 vCPUs (AMD EPYC).", "def2-TZVPD single points in PySCF, in four functionals in SMD water, and in ωB97M-V also in C-PCM and a vacuum, 5 runs (40 atoms): 1,008 to 1,671 s each on 16 vCPUs (AMD EPYC, Intel Xeon).", "def2-TZVPD single points in PySCF, in four functionals in SMD water, and in ωB97M-V also in C-PCM and a vacuum, 2 runs (27 to 28 atoms): 542 to 687 s each on 8 vCPUs (AMD EPYC, Intel Xeon).", "def2-TZVPD single points in PySCF, in four functionals in SMD water, and in ωB97M-V also in C-PCM and a vacuum, 3 runs (3 to 13 atoms): 18 to 108 s each on 4 vCPUs (AMD EPYC, Intel Xeon)."]}